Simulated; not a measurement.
{"formula": "K7O2Cl3", "space_group": "I4/mmm", "property": "effective masses", "method": {"name": "r²SCAN+rVV10 without spin–orbit coupling or phonons, as the bare bands' conductivity masses, averaged over each edge's carriers at 300 K", "program": "The DFT code and BoltzTraP2 26.3.1"}, "notes": ["A carrier's mass is the harmonic mean over directions.", "The distance to the next band is the least at one k-point, among the states within 0.1 eV of the edge.", "Values are capped at 50 mₑ. A heavier mass is only rough, and the interpolation's noise can make it far too light.", "The remaining notes are on the crystal's structure and ground state.", "The gap in r²SCAN+rVV10 is typically 20 to 30% too narrow, by our tests."], "caution": "Some of these results are doubtful; see the notes after them.", "values": {"electron_mass_mₑ": 0.51, "electron_masses_by_direction_mₑ": {"in the ab plane": 0.48, "along c": 0.58}, "electron_density_of_states_mass_mₑ": 0.49, "effective_density_of_conduction_states_at_300_K_per_cm3": 8.7e+18, "conduction_bottom_at": "Γ", "distance_to_the_next_conduction_band_eV": 0.79, "hole_mass_mₑ": 1.8, "hole_masses_by_direction_mₑ": {"in the ab plane": 1.2, "along c": "over 50"}, "hole_density_of_states_mass_mₑ": 5.4, "effective_density_of_valence_states_at_300_K_per_cm3": 3.1e+20, "valence_top_at": "Γ", "distance_to_the_next_valence_band_eV": 0.0}, "structure": {"cell": {"a": 5.069, "c": 25.783}, "sites": [["K", "2a", 0, 0, 0], ["K", "4e", 0, 0, 0.1964], ["K", "8g", 0, 0.5, 0.0969], ["O", "4e", 0, 0, 0.0999], ["Cl", "2b", 0, 0, 0.5], ["Cl", "4e", 0, 0, 0.3176]], "relaxed_in": "r²SCAN+rVV10", "starting_structure": "a calculated one from the Alexandria database"}, "ground_state": {"method": "r²SCAN+rVV10", "program": "dft", "energy_above_hull_meV_per_atom": 36, "magnetic_order": "none"}, "notes_on_the_results": {"notes": ["Holes, whose edge lies at Γ: 1.22 mₑ in the ab plane and 250 along c, with a harmonic mean of 1.83. Their density-of-states mass, with all bands and valleys, is 5.36 mₑ. Two bands meet at the edge, to within 5 meV.", "The gap of these bands, 1.27 eV, is well under HSE06's with spin–orbit coupling, 2.22, so their edges may be other states than the real ones, or have other shapes."], "on_the_method": {"known_error": "These bands' gap is far from HSE06's, which our tests don't cover, and a light band's mass can then be off by a factor of two or more."}}, "run_times": {"this_property": ["r²SCAN+rVV10 single point with band energies, 3 runs (12 atoms, 25 k-points): from 9 s (bands at 22 k-points) to 20 s (bands at 30 k-points) on 4 vCPUs (Intel Xeon), summing to 39 s.", "r²SCAN+rVV10 single point with band energies, 4 runs (12 atoms, 25 k-points): from 13 s (bands at 246 k-points) to 20 s (bands at 127 k-points) on 16 vCPUs (Intel Xeon), summing to 63 s.", "BoltzTraP2, band interpolation and Boltzmann transport (12 atoms, 6 bands, 401 irreducible k-points): 14 s on 4 vCPUs (Intel Xeon).", "Together these used 20 vCPU-minutes."]}}